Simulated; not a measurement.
{"formula": "C14H12N2O5S", "space_group": "P2_1", "property": "refractive index and optical absorption", "method": {"name": "r²SCAN+rVV10 by independent particles, moved to HSE06's gap, without excitons, local fields, phonons or spin–orbit coupling", "program": "dft", "known_error": "In our tests on three crystals of molecules or rare-gas atoms the refractive index was 6 to 9% too high, partly because their relaxed cells are denser than the measured ones."}, "notes": ["Local fields, which are strong in a molecule or a molecular ion, would lower the index most along its bonds, and can halve the birefringence, though they hardly changed a carbonate's.", "The onsets rest on HSE06's gap, which is too narrow in such crystals, and leave out excitons, which lower a real edge and so take back much of that error, or reverse it. In our two tests, that gap lay 0.3 and 0.4 eV above the measured edge of absorption.", "Coordinates of k are in the reciprocal axes of the conventional cell.", "The remaining notes are on the crystal's structure and ground state.", "In a crystal of molecules, the gap in r²SCAN+rVV10 was typically 35 to 45% narrower than by G₀W₀ in our tests."], "structure": {"cell": {"a": 10.515, "b": 5.077, "c": 12.501, "beta": 102.55}, "sites": [["C", "2a", 0.0343, -0.048, 0.2851], ["C", "2a", 0.1268, 0.236, 0.4413], ["C", "2a", 0.1261, 0.1668, 0.333], ["C", "2a", 0.2059, 0.4376, 0.4921], ["C", "2a", 0.207, 0.2992, 0.2757], ["C", "2a", 0.2484, 0.3309, 0.8669], ["C", "2a", 0.2769, 0.6661, 0.0252], ["C", "2a", 0.2926, 0.2162, 0.7802], ["C", "2a", 0.285, 0.5662, 0.4334], ["C", "2a", 0.2873, 0.5, 0.326], ["C", "2a", 0.313, 0.5451, 0.9265], ["C", "2a", 0.4014, 0.3176, 0.7491], ["C", "2a", 0.4217, 0.643, 0.8922], ["C", "2a", 0.4645, 0.5344, 0.8042], ["H", "2a", 0.0383, 0.0516, 0.1223], ["H", "2a", 0.0633, 0.134, 0.485], ["H", "2a", 0.1725, 0.6867, 1.0176], ["H", "2a", 0.2052, 0.4957, 0.5751], ["H", "2a", 0.2071, 0.2487, 0.1915], ["H", "2a", 0.24, 0.0517, 0.7366], ["H", "2a", 0.3136, 0.5438, 0.0974], ["H", "2a", 0.3225, 0.8592, 0.0407], ["H", "2a", 0.351, 0.606, 0.2838], ["H", "2a", 0.4334, 0.232, 0.6802], ["H", "2a", 0.4725, 0.8101, 0.9359], ["H", "2a", 0.4531, 0.1198, 0.2225], ["O", "2a", 0.0207, 0.3176, 0.6582], ["O", "2a", 0.0782, -0.0487, 0.84], ["O", "2a", 0.097, 0.2331, 0.0048], ["O", "2a", 0.3673, 0.8325, 0.5818], ["O", "2a", 0.4294, 0.9079, 0.4306], ["N", "2a", 0.0144, 0.911, 0.1729], ["N", "2a", 0.3667, 0.7839, 0.4859], ["S", "2a", 0.1013, 0.2042, 0.8909]], "relaxed_in": "r²SCAN+rVV10", "starting_structure": "a measured one from the Crystallography Open Database"}, "values": {"refractive_index_at_long_wavelengths": 1.81, "electronic_permittivity": 3.29, "refractive_index_at_589_nm": 1.87, "refractive_index_at_589_nm_by_polarisation": {"at 35° from a": 1.79, "along b": 1.84, "at 23° from c": 1.98}, "birefringence_at_long_wavelengths": 0.18, "birefringence_at_589_nm": 0.186, "abbe_number": 17, "onset_of_direct_absorption_at_1_per_μm_eV": 3.35, "onset_above_band_gap_eV": 0.0, "onset_of_direct_absorption_at_10_per_μm_eV": 4.01, "direct_absorption_at_589_nm_per_μm": 0, "efficiency_of_an_ideal_solar_cell_0.5_μm_thick_by_direct_absorption_percent": 1.3}, "ground_state": {"method": "r²SCAN+rVV10", "program": "dft", "energy_above_hull_meV_per_atom": 328, "magnetic_order": "none"}, "notes_on_the_results": {"notes": ["Every transition is moved up by 0.79 eV, which makes the least direct gap 3.35 eV, as in HSE06. That is also its band gap, to within 0.02 eV.", "The transition across r²SCAN+rVV10's least direct gap, at the zone-boundary point k = (0, 0.5, 0.5), is weak: its Kane energy 2|p|²/m is 0.04 eV, as a mean over polarisations. Several states lie at each end, and the Kane energy is summed over those at one end. The first transition at that point whose mean Kane energy is 1 eV or more lies 0.69 eV higher.", "Some polarisation reaches 1 per μm at 3.35 eV, and at 3.72 eV all of them do, a spread of 0.37 eV. The first polarisation lies at 12° from c and the last at 4° from a, 70° apart. In between, the strongest absorption falls back to 0.98 per μm, at 3.56 eV.", "Up to 10 eV, the mean ε₂, smoothed by 0.1 eV, has peaks of 2.7 at 4.2 eV, 3.6 at 5.3 eV, 3.8 at 6.1 eV and 1.1 at 8.0 eV.", "The remaining notes are on the crystal's structure and ground state.", "Its volume ends 8% smaller than in the measured structure from which it began. The calculation leaves out thermal and zero-point expansion."]}, "run_times": {"this_property": ["HSE06 single point with band energies (68 atoms, 18 k-points, bands at 7 k-points): 92 s on 32 vCPUs (Intel Xeon).", "r²SCAN+rVV10 single point with independent-particle optics (68 atoms, 30 k-points, 274 bands, k·p interpolation between the k-points): 95 s on 16 vCPUs (Intel Xeon).", "r²SCAN+rVV10 single point with independent-particle optics (68 atoms, 30 k-points, 1 k-point for the optics, 94 empty bands): 89 s on 16 vCPUs (Intel Xeon).", "Together these used 98 vCPU-minutes."]}}